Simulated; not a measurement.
{"step": "Ni(CH3CH(CH3)NCHCHNC(CH3)CH3)(iPr-dad)* → Ni(iPr-dad)* + CH3CH(CH3)NCHCHNC(CH3)CH3*", "abbreviations": {"iPr-dad": "1,4-diisopropyl-1,4-diazabutadiene, C8H16N2"}, "face": "Ni₂Al₃(10-11)", "about": "Part of a network of reactions for the thermal atomic layer deposition of Ni2Al3 on itself. The slab was cut from the crystal at rev-vdW-DF2's lattice (a = 4.023, c = 4.895 Å), and is 8.5 Å thick, with its lowest 56% of atoms held and Al outermost. In rev-vdW-DF2 it had the lowest surface energy of 27 endings of 9 low-index faces that aren't polar, each in its smallest cell, at chemical potentials midway between those of the film's equilibria with its two neighbouring solids. In rev-vdW-DF2's tests of this slab with Cl, CO and an adatom, a finer k-mesh than the energies' moved an energy of adsorption by up to 0.01 eV (0.9%), a wider cell (where the site was the same) by 0.01 eV (0.9%), and more held layers by 0.04 eV (2.9%), where the percentages are of those energies' mean size.", "method": "Plane-wave PAW DFT in our DFT code. rev-vdW-DF2 made the structures and vibrations, from starts that learned potentials proposed, and r²SCAN+rVV10, optB88-vdW and RPBE are single points on those structures. optB88-vdW is close kin to rev-vdW-DF2, so their agreement shows little, and RPBE has no dispersion, so it binds large fragments too weakly. A star marks what is adsorbed. Each fragment is alone in its cell on a clean face, where a film that grows is crowded and rough. Energies are electronic, with no zero-point energy unless they say so. The slab is Al96Ni48, with its lowest 80 atoms held, in a cell of 1.93 nm² by 27.5 Å, with a dipole correction. Its k-mesh is 2×2 shifted for structures and 3×3 for energies, which are extrapolated from a Gaussian smearing of 0.2 eV. Each energy had a search for lower electronic states. rev-vdW-DF2's also tested for a magnet, and the other methods have spin only where it found one. Wavenumbers are with the slab held still, so by the reduced mass the stretch of a bond to one of its atoms is too low, by up to about half where that atom is much the lighter. Reactants and products are each at their lowest found, and apart, from runs that aren't among those timed here. Atoms count as bonded within 1.22 times the sum of their covalent radii plus 0.1 Å, and hollows of different stacking aren't told apart.", "search": "The learned potential PET-MAD began 32 scans, and refined the lowest, which it also tried at 24 other places. Another learned potential climbed from 32 copies of the lowest tops. DFT tried 1 of the lowest paths, and a lower one may exist. Moves between sites and conformers are taken to be faster than the step. One calculator jumped between all these structures, which is the likely cause of any warning on its trajectory's energy.", "known_errors": ["Against 15 barriers of small molecules on Ru, Rh, Ir and NiAl, derived from measurements (three are those of functionals that match molecular beams, one of them RPBE), the mean absolute error was 0.41 eV (46% of the mean size) in rev-vdW-DF2, 0.50 (55%) in r²SCAN+rVV10, 0.35 (39%) in optB88-vdW and 0.16 (18%) in RPBE. On average rev-vdW-DF2 put the 7 from the gas 0.56 eV (77%) too low, the 5 splittings on the surface 0.29 eV (31%) too low and the 3 recombinations 0.28 eV (22%) too high. In rev-vdW-DF2, 29 differences between them of over 0.2 eV (0.87 on average) were 58% off, and 86% had the right sign. So rev-vdW-DF2 missed our pass mark (0.2 eV and 25%, with differences under 50% off and 85% right in sign). RPBE met it. Trends between faces are barely tested. No measured case had a halogen, a precursor or a large ligand, or was on Mo or a silicide.", "In all 26 whole reactions that were checked against tabulated enthalpies (of metal halides, carbonyls and RuO₄), all four methods put the way from the gaseous precursor to the film too far uphill, by a mean 1.6 to 1.9 eV a molecule (47% to 57% of the mean size). Their spread doesn't show this error, and how it's shared among the steps is unknown.", "A random 162 steps were searched again on PET-MAD alone, about three times as hard and from another seed. In rev-vdW-DF2 its top was over 0.1 eV lower (about 14% of a typical barrier) in 24, and that much higher in 11. Only 10 of the lower ones were converged saddles that lead to the products, and those were at most 0.5 eV lower.", "As a test of the program alone, VASP made r²SCAN+rVV10 single points on the same structures for 1099 steps of smaller fragments without spin. Its barriers differed from our DFT code's by a mean 0.004 eV (0.6% of their mean size), and by at most 0.03."], "outcome": "On the lowest proposed path DFT found no saddle, and its start relaxed straight to the products. The top is no stationary point: DFT relaxed it with its reacting coordinates held where PET-MAD's path was highest, and with springs on any other bond within the adsorbate that was about to part.", "rates": {"about": "By transition-state theory, at kT/h over the highest in free energy of the top and the two sides, with no tunnelling, diffusion or count of equivalent paths. Where two fragments meet, a constant is per site, and is to be multiplied by both coverages. The adsorbate's atoms vibrate harmonically on a rigid slab, with imaginary modes and those under 50 cm⁻¹ raised to that, which understates the entropy of what is loosely bound.", "°C": [200, 300, 400], "backward": {"rev-vdW-DF2_zero_point_change_to_the_top_eV": -0.03, "rev-vdW-DF2_prefactor_over_the_top_at_300_°C_per_s": "3.2e+12", "log10_rate_constant_per_s": {"rev-vdW-DF2": [0.4, 2.5, 4.0], "r²SCAN+rVV10": [2.0, 3.9, 5.2], "optB88-vdW": [0.9, 3.0, 4.4], "RPBE": [-4.2, -1.2, 0.9], "range": [6.2, 5.1, 4.3], "range_without_RPBE": [1.6, 1.4, 1.2]}}}, "in_rev-vdW-DF2": {"apart": {"Ni(iPr-dad)*": "Ni to 4 Al; C to 1 Al; N to 2 Al", "CH3CH(CH3)NCHCHNC(CH3)CH3*": "C to 1 Al; N to 2 Al (×2)"}, "along_the_path": {"top": {"eV_against_the_top_on_the_structures_mesh": 0.0, "parting_Ni1–C38_Å": 2.42, "bonded": "Ni to 4 Al; N to 1 Al (×3); C to 1 Al (×2); N to 2 Al"}, "after": {"eV_against_the_top_on_the_structures_mesh": -0.11, "parting_Ni1–C38_Å": 3.19, "bonded": "Ni to 4 Al; N to 1 Al (×3); C to 1 Al; N to 2 Al"}}, "at_the_top": {"bonds_to_the_slab_Å": {"Ni1–Al(s)": [2.34, 2.38, 2.42, 2.45], "N12–Al(s)": [2.01], "N17–Al(s)": [1.96], "C32–Al(s)": [2.13], "N37–Al(s)": [1.9, 2.06], "C38–Al(s)": [2.49], "N42–Al(s)": [1.94]}, "own_bonds_Å": {"C2–C6": 1.53, "C6–C8": 1.53, "Ni1–N12": 2.08, "C6–N12": 1.49, "N12–C13": 1.41, "C13–C15": 1.35, "Ni1–N17": 2.17, "C15–N17": 1.42, "N17–C18": 1.49, "C18–C20": 1.53, "C18–C24": 1.53, "C28–C32": 1.53, "C32–C33": 1.53, "C32–N37": 1.53, "N37–C38": 1.46, "C38–C40": 1.4, "C40–N42": 1.35, "N42–C43": 1.49, "C43–C45": 1.53, "C43–C49": 1.53}, "bader_charge_e": -4.96, "bader_charges_e": {"Ni1": -1.12, "C2": 0.02, "C6": 0.34, "C8": 0.01, "N12": -1.27, "C13": 0.28, "C15": 0.28, "N17": -1.3, "C18": 0.34, "C20": 0.0, "C24": 0.02, "C28": 0.01, "C32": -0.28, "C33": 0.01, "N37": -1.53, "C38": 0.13, "C40": 0.44, "N42": -1.37, "C43": 0.32, "C45": 0.02, "C49": 0.02}, "work_function_eV": {"clean": 3.88, "with_it": 3.34}, "largest_move_of_a_slab_atom_Å": 0.44, "wavenumbers_cm-1": "46 52 55 70 72 80 90 102 112 119 125 139 145 148 162 171 178 183 201 205 208 214 218 228 239 240 243 248 255 263 274 277 283 292 303 307 330 350 383 401 415 417 436 454 488 507 514 556 560 612 633 664 716 719 743 777 812 829 835 858 862 879 880 889 898 903 907 912 915 918 930 961 968 979 997 1025 1068 1079 1088 1091 1101 1110 1125 1127 1131 1142 1146 1147 1172 1200 1278 1284 1288 1308 1309 1321 1333 1334 1337 1341 1350 1351 1355 1357 1360 1364 1383 1393 1402 1413 1416 1420 1423 1426 1428 1431 1435 1436 1438 1443 1446 1448 1454 1495 1595 2809 2877 2882 2886 2894 2911 2916 2924 2926 2928 2932 2942 2944 2969 2980 2982 2986 2994 2997 2998 3001 3003 3004 3006 3008 3009 3015 3020 3026 3026 3084", "structure_Å": "Ni1 0.00 0.00 1.52; C2 2.00 0.66 4.42; H3 2.88 0.28 4.96; H4 1.53 1.45 5.03; H5 1.27 -0.15 4.30; C6 2.40 1.22 3.05; H7 2.92 0.43 2.48; C8 3.37 2.39 3.25; H9 3.67 2.85 2.30; H10 2.92 3.19 3.87; H11 4.28 2.04 3.76; N12 1.19 1.55 2.24; C13 0.35 2.52 2.83; H14 0.80 3.42 3.26; C15 -0.99 2.38 2.82; H16 -1.62 3.18 3.24; N17 -1.61 1.25 2.24; C18 -2.69 0.68 3.11; H19 -3.06 -0.20 2.56; C20 -3.87 1.64 3.33; H21 -3.59 2.50 3.95; H22 -4.69 1.11 3.85; H23 -4.27 2.01 2.38; C24 -2.14 0.24 4.47; H25 -2.91 -0.33 5.03; H26 -1.24 -0.38 4.37; H27 -1.87 1.12 5.07; C28 -3.36 -3.04 2.74; H29 -2.90 -2.62 3.66; H30 -4.21 -3.67 3.05; H31 -3.79 -2.18 2.19; C32 -2.38 -3.86 1.91; C33 -1.78 -4.93 2.83; H34 -1.07 -5.59 2.30; H35 -2.57 -5.57 3.26; H36 -1.22 -4.47 3.67; N37 -1.22 -3.04 1.34; C38 -0.45 -2.25 2.28; H39 -1.06 -1.76 3.04; C40 0.85 -2.54 2.69; H41 1.13 -2.09 3.65; N42 1.80 -3.31 2.10; C43 2.88 -3.77 3.03; H44 3.61 -4.29 2.39; C45 3.63 -2.62 3.72; H46 3.02 -2.12 4.49; H47 4.53 -3.02 4.21; H48 3.95 -1.87 2.98; C49 2.33 -4.79 4.02; H50 1.84 -5.62 3.49; H51 3.14 -5.20 4.64; H52 1.59 -4.32 4.69; Al(s) 1.12 1.76 0.25; Al(s) -1.12 -1.47 0.01; Al(s) -1.65 1.27 0.29; Al(s) 1.50 -0.84 -0.07; Al(s) -3.28 -4.73 0.18; Al(s) -0.55 -4.14 -0.06; Al(s) 2.18 -3.63 0.23"}}, "notes": ["Ni(CH3CH(CH3)NCHCHNC(CH3)CH3)(iPr-dad)* has no energy, as it relaxed to Ni(iPr-dad)* + CH3CH(CH3)NCHCHNC(CH3)CH3*."], "run_times": ["a search for a fragment's poses with the learned potential PET-MAD (196 atoms): 3,601 s on 16 vCPUs (Intel Xeon).", "a search for a step's saddles with the learned potential PET-MAD (196 atoms): 3,820 s on 16 vCPUs (Intel Xeon).", "rev-vdW-DF2 search for a saddle and its ends in our DFT code, with the learned potential PET-MAD choosing the steps (196 atoms): 810 s on 16 vCPUs (AMD EPYC).", "rev-vdW-DF2 relaxation of a slab in our DFT code (144 atoms): 128 s on 16 vCPUs (Intel Xeon).", "rev-vdW-DF2 single point on a slab in our DFT code, with a search for lower electronic states, 2 runs (144 atoms): 99 to 707 s each on 16 vCPUs (AMD EPYC, Intel Xeon).", "r²SCAN+rVV10 single point on a slab in our DFT code, with a search for lower electronic states, 2 runs (144 to 196 atoms): 281 to 380 s each on 16 vCPUs (AMD EPYC, Intel Xeon).", "optB88-vdW single point on a slab in our DFT code, with a search for lower electronic states, 2 runs (144 to 196 atoms): 102 to 104 s each on 16 vCPUs (AMD EPYC).", "RPBE single point on a slab in our DFT code, with a search for lower electronic states, 2 runs (144 to 196 atoms): 76 to 124 s each on 16 vCPUs (AMD EPYC, Intel Xeon).", "searches for saddles and their ends with a learned potential, and not DFT (196 atoms): 27 s on one shared H100.", "a run of our DFT code that needed more memory (196 atoms): 378 s on 16 vCPUs (Intel Xeon).", "rev-vdW-DF2 single point on a slab in our DFT code, with a search for lower electronic states (196 atoms): 429 s on 32 vCPUs (Intel Xeon).", "rev-vdW-DF2 force constants of an adsorbate by finite differences in our DFT code, 9 runs (196 atoms): 1,280 to 3,735 s each on 16 vCPUs (AMD EPYC, Intel Xeon)."]}